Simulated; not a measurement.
{"formula": "YScO3", "space_group": "Pnma", "property": "point defect", "of": {"defect": "interstitial Sc"}, "method": {"name": "HSE06 supercell at one k-point, with the atoms held where r²SCAN left them after a search in PBEsol, and corrected for its size", "program": "VASP 6.6.1, with our DFT code for the band gap and the permittivities, and pydefect 0.10.1 for the correction", "known_error": "This sort of defect wasn't checked systematically, but donors' levels deeper than 0.1 eV were 0.3 eV from measured ones on average, and anion vacancies' 0.5 eV."}, "notes": ["Charges from +3 to −3 were calculated, in a supercell of 80 atoms whose images lie 10.8 Å apart. There, at one mean-value k-point, away from Γ, VASP relaxed 17 defect structures with PBEsol, and then, with r²SCAN, the best at each charge that the defect held. A relaxation stops, often at its first step in the second functional, once it is predicted to gain under 4 meV more in the first or 8 meV in the second, and that gain is counted. One that runs out of steps may have up to 50 meV left. The size correction (after Kumagai and Oba) uses a static permittivity of 21 to 34 by axis.", "Each charge's spin was chosen in PBEsol, at a k-point that splits degenerate levels, so a higher one may be the true one. Only its likeliest places were calculated, so a lower one may have been missed. Only the nearest neighbours are listed, so longer bonds may be left out.", "The remaining notes are on the crystal's structure and ground state.", "The gap in r²SCAN is typically 20 to 30% too narrow, by our tests."], "caution": "Some of these results are doubtful; see the notes after them.", "structure": {"cell": {"a": 5.712, "b": 7.911, "c": 5.421}, "sites": [["Y", "4c", 0.0631, 0.25, 0.4803], ["Sc", "4a", 0, 0, 0], ["O", "4c", 0.4433, 0.25, 0.6292], ["O", "8d", 0.1939, 0.5677, 0.691]], "relaxed_in": "r²SCAN", "starting_structure": "a calculated one from the Materials Project"}, "values": {"host_band_gap_eV": 6.33, "stable_charges": null, "transition_levels": [{"charges": "+3/+2", "above_valence_band_eV": 4.35, "below_conduction_band_eV": 1.98}, {"charges": "+2/+1", "above_valence_band_eV": 4.85, "below_conduction_band_eV": 1.48}, {"charges": "+1/0", "above_valence_band_eV": 5.34, "below_conduction_band_eV": 0.99}, {"charges": "0/-2", "above_valence_band_eV": null, "below_conduction_band_eV": null}, {"charges": "-2/-3", "above_valence_band_eV": null, "below_conduction_band_eV": null}]}, "ground_state": {"method": "r²SCAN", "program": "our DFT code", "energy_above_hull_meV_per_atom": 15, "magnetic_order": "none"}, "notes_on_the_results": {"notes": ["VASP then ran HSE06 on seven of the defect's structures and on the perfect cell, with the atoms held. Those are the states that were stable in r²SCAN or might become so, and the hybrid hasn't tested any other charge. The valence-band top is the perfect cell's highest level, moved by r²SCAN's step from its k-point to the true top, and the gap of 6.3 eV is HSE06's by our DFT code.", "The study in r²SCAN has these doubts. At a charge of −2, but for the move of the conduction-band bottom to HSE06's, electrons are bound hardly more deeply than in the perfect crystal, if at all, and may lie on the host. So that charge isn't counted. Whether a charge more negative than 0 is stable isn't known, since that turns on an energy that this method can't give. The hybrid ran only on its structures, so a level beside a charge of −2 isn't settled here either.", "At a charge of −1 it was run only without spin, between two states that have spin. So a lower state there may have been missed, and the level that skips it isn't settled.", "As the Fermi level rises through the gap, the defect's charge seems to go from +3 to +2, then +1, then 0, then −2, then −3. (+3/+2) lies 4.35 eV above the valence-band top and 1.98 eV below the conduction-band bottom. (+2/+1) lies 4.85 eV above the valence-band top and 1.48 eV below the conduction-band bottom. (+1/0) lies 5.34 eV above the valence-band top and 0.99 eV below the conduction-band bottom. (0/−2) isn't settled, and came out 5.52 eV above the valence-band top and 0.81 eV below the conduction-band bottom. It takes more than one electron at once, but there the charge −1 lies 0.09 eV higher, so near that a negative U isn't shown. (−2/−3) isn't settled, and came out 6.14 eV above the valence-band top and 0.19 eV below the conduction-band bottom.", "Counting from the valence-band top, the study from r²SCAN's energies, in the same gap, has (+3/+2) at 4.24 eV; (+2/+1) at 4.62 eV; (+1/0) at 5.25 eV; (0/−2) at 5.37 eV; (−2/−3) at 5.80 eV. Not all of that study's levels are settled.", "At a charge of +3, it has 5 O at 1.88 to 2.21 Å. At a charge of +2, with one unpaired electron and 76% of the atoms' spin on one Sc and one Y, it has 5 O at 1.94 to 2.24 Å, and one Y atom has moved 0.7 Å away from it. At a charge of +1, it has 5 O at 1.94 to 2.24 Å, and one Y atom has moved 0.7 Å away from it. At a charge of 0, with one unpaired electron and 61% of the atoms' spin on two Sc, it has 5 O at 2.00 to 2.23 Å. At a charge of −2, with one unpaired electron and 68% of the atoms' spin on three Sc, it has 5 O at 2.03 to 2.26 Å, and one O atom has moved 0.9 Å away from it.", "Where Sc has a partly filled d or f shell, its levels are less sure, since its structures and spins are r²SCAN's, and a hybrid too can misplace such a shell. That near the conduction-band bottom, and at so high a charge, (−2/−3) may not lie in the gap at all, given the error of the correction for the cell's size.", "HSE06 often makes so wide a gap too narrow, by a few tenths of an eV or, in the widest, by over 2 eV, so levels may lie further from one edge or both than is given, and one just inside the true gap may be missed."]}, "run_times": {"this_property": ["Our DFT code, r²SCAN single point (20 atoms, 36 k-points): 6 s on 4 vCPUs (AMD EPYC).", "Our DFT code, HSE06 single point with band energies (20 atoms, 24 k-points, bands at 1 k-point): 37 s on 16 vCPUs (AMD EPYC).", "Our DFT code, r²SCAN single point with band energies (20 atoms, 90 k-points, bands at 4 k-points): 14 s on 4 vCPUs (AMD EPYC).", "Our DFT code, r²SCAN DFPT Γ-point phonons, permittivity and Born charges with their ground state (20 atoms, 36 k-points, further k-points of its own for the field's response): 38 s on 16 vCPUs (AMD EPYC).", "pydefect, finite-size charge corrections, 26 runs: 1 to 3 s each on 4 vCPUs (AMD EPYC), summing to 56 s.", "Its runs, timed or not, include those on the perfect crystal, and the semilocal search for the defect's structures."]}}